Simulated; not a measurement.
{"formula": "Y5SiS5", "space_group": "C2/m", "property": "electric field gradients and quadrupole couplings", "method": {"name": "r²SCAN", "program": "dft", "known_error": "In our tests on 74 crystals, 83 quadrupole couplings of various elements lay typically 10% from the measured ones, and within 25% four times in five, though small ones can be far off."}, "notes": ["The gradients are for atoms at rest. Vzz is the tensor's principal value of largest size. A coupling is the size of eQVzz/h, for the isotope's tabulated quadrupole moment Q (Stone, IAEA, INDC(NDS)-0833, 2021). A site's number counts its element's sites in the structure's order."], "caution": "Some of these results are doubtful; see the notes after them.", "values": {"sites": {"Y1": {"Vzz_1e21_V_per_m2": -9.6, "asymmetry": 0.12}, "Y2": {"Vzz_1e21_V_per_m2": -4.33, "asymmetry": 0.14}, "Y3": {"Vzz_1e21_V_per_m2": -4.91, "asymmetry": 0.8}, "Si": {"Vzz_1e21_V_per_m2": 0.6, "asymmetry": 0.83}, "S1": {"Vzz_1e21_V_per_m2": -2.77, "asymmetry": 0.56, "Vzz_axis": "along b", "isotope": "33S", "quadrupole_coupling_size_MHz": 4.65, "highest_NQR_line_MHz": 2.44}, "S2": {"Vzz_1e21_V_per_m2": -1.56, "asymmetry": 0.3, "Vzz_axis": "towards a neighbouring Y", "isotope": "33S", "quadrupole_coupling_size_MHz": 2.62, "highest_NQR_line_MHz": 1.33}, "S3": {"Vzz_1e21_V_per_m2": -1.69, "asymmetry": 0.23, "Vzz_axis": "towards a neighbouring Y", "isotope": "33S", "quadrupole_coupling_size_MHz": 2.84, "highest_NQR_line_MHz": 1.43}}}, "structure": {"cell": {"a": 12.565, "b": 5.574, "c": 7.925, "beta": 108.39}, "sites": [["Y", "2a", 0, 0, 0], ["Y", "4i", 0.3356, 0, 0.6643], ["Y", "4i", 0.3401, 0, 0.1753], ["Si", "2b", 0, 0.5, 0], ["S", "2d", 0, 0.5, 0.5], ["S", "4i", 0.1722, 0, 0.333], ["S", "4i", 0.173, 0, 0.8418]], "relaxed_in": "r²SCAN", "starting_structure": "a calculated one from the Alexandria database"}, "ground_state": {"method": "r²SCAN", "program": "dft", "energy_above_hull_meV_per_atom": 0, "magnetic_order": "none"}, "notes_on_the_results": {"notes": ["By Löwdin's projections, S1's p orbital along the axis of Vzz holds 1.67 electrons, and the two across it 1.57 each on average; S2's p orbital along the axis of Vzz holds 1.62 electrons, and the two across it 1.58 each on average; S3's p orbital along the axis of Vzz holds 1.63 electrons, and the two across it 1.59 each on average. These counts move charge from anions to cations, so they compare only between sites with like neighbours, and to about 0.03 electron. In our tests an imbalance of under 0.2 electron followed the gradient poorly.", "At Y1, Y2, Y3 and Si, a coarser mesh of k-points may change the gradient by up to a quarter, or by 0.04 × 10²¹ V/m² where it is small.", "Where the asymmetry is near 1, Vzz's sign and axis say little."]}, "run_times": {"this_property": ["r²SCAN single point with electric field gradients, 2 runs (11 atoms): 9 s (405 k-points) and 18 s (784 k-points) on 16 vCPUs (AMD EPYC).", "r²SCAN single point (11 atoms, 405 k-points): 14 s on 16 vCPUs (AMD EPYC).", "Together these used 11 vCPU-minutes."]}}